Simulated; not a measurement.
{"formula": "CsF", "space_group": "Fm-3m", "property": "the elastic constants, and the bulk, shear and Young's moduli", "method": {"name": "small strains, starting from the crystal as relaxed in vdW-DF3-opt2", "program": "VASP 6.6.1", "run_in": "vdW-DF3-opt2", "as_run": ["VASP strained the relaxed crystal, in vdW-DF3-opt2."], "in_general": "The cell is strained slightly along each independent direction, its atoms are relaxed, and the elastic constants are read from the stresses, in the ground state's own method and magnetic order. The moduli are Hill's means for a dense polycrystal at 0 K. They say how a perfect crystal gives at first, and nothing of when it yields or breaks. Our DFT code, VASP or ABINIT gives the forces and stresses, and our own scripts fit the constants to them. Outside our DFT code they also relax the atoms, and they correct VASP's stress for its cutoff."}, "notes": ["VASP strained the relaxed crystal, in vdW-DF3-opt2."], "values": {"bulk_modulus_in_GPa": 27, "shear_modulus_in_GPa": 11, "Young's_modulus_in_GPa": 29}, "structure": {"cell": {"a": 5.972}, "sites": [["Cs", "4a", 0, 0, 0], ["F", "4b", 0.5, 0.5, 0.5]], "relaxed_in": "vdW-DF3-opt2", "starting_structure": "a measured one from the Crystallography Open Database"}, "notes_on_the_results": {"notes": ["Elastic constants in GPa (atoms relaxed under strains of about 1%): C₁₁ = 55.0, C₁₂ = 12.8, C₄₄ = 6.9.", "A polycrystal, by Hill's mean: bulk modulus 26.8 GPa, shear modulus 11.0 GPa, Young's modulus 29.0 GPa, Poisson's ratio 0.32."]}, "run_times": {"this_calculation": ["The learned potential PET-OMat, finite-difference Hessian to precondition DFT's relaxation, 2 runs (2 atoms): 1 s each on 4 vCPUs (AMD EPYC).", "VASP, vdW-DF3-opt2 relaxation in a fixed cell for the elastic constants, 2 runs (2 atoms, 7×7×7 k-mesh, 1 step): 19 to 27 s each on 16 vCPUs (AMD EPYC).", "Together these used 12 vCPU-minutes."]}}